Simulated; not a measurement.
{"formula": "Rh2Si", "space_group": "Pnma", "property": "Bader charges", "method": {"name": "r²SCAN, with Bader's analysis of the density", "program": "our DFT code", "known_error": "In our tests on over 100 crystals, our DFT code's and VASP's mean charges of an element differed by 0.01 e in the median, and by about 0.3 e at most, in perchlorates, where our DFT code's match a calculation with all the electrons."}, "notes": ["Sites are numbered by element in the order of the structure's list, and are given only where an element's atoms differ by 0.05 e or more.", "A Bader charge is not an oxidation state: in a salt it's usually smaller, and in an alloy it also counts how the atoms share the space.", "Our own script averages the atoms' charges, and gives any maximum of the density on a bond between two like atoms of a non-metal or metalloid to those atoms.", "Electrons between the atoms, as in an electride, count as an atom's unless the density has a maximum there."], "structure": {"cell": {"a": 5.455, "b": 3.922, "c": 7.364}, "sites": [["Rh", "4c", 0.0269, 0.25, 0.1962], ["Rh", "4c", 0.1588, 0.25, 0.5697], ["Si", "4c", 0.2233, 0.25, 0.8935]], "relaxed_in": "r²SCAN", "starting_structure": "a calculated one from the Materials Project"}, "values": {"mean_charges_e": {"Rh": -0.5, "Si": 0.99}, "charges_of_unlike_sites_e": {"Rh1": -0.36, "Rh2": -0.63}, "mean_basin_volumes_Å3": {"Rh": 15.0, "Si": 9.3}}, "ground_state": {"method": "r²SCAN", "program": "our DFT code", "energy_above_hull_meV_per_atom": 0, "magnetic_order": "none"}, "run_times": {"this_property": ["Our DFT code, r²SCAN single point with Bader charges (12 atoms, 540 k-points): 52 s on 4 vCPUs (AMD EPYC)."]}}